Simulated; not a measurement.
{"formula": "FeAl2O4", "space_group": "Fd-3m", "property": "the elastic constants, and the bulk, shear and Young's moduli", "method": {"name": "small strains, starting from the crystal as relaxed in r²SCAN", "program": "VASP 6.6.1", "run_in": "r²SCAN", "as_run": ["VASP strained the relaxed crystal, in r²SCAN."], "in_general": "The cell is strained slightly along each independent direction, its atoms are relaxed, and the elastic constants are read from the stresses, in the ground state's own method and magnetic order. The moduli are Hill's means for a dense polycrystal at 0 K. They say how a perfect crystal gives at first, and nothing of when it yields or breaks. Our DFT code, VASP or ABINIT gives the forces and stresses, and our own scripts fit the constants to them. Outside our DFT code they also relax the atoms, and they correct VASP's stress for its cutoff."}, "notes": ["VASP strained the relaxed crystal, in r²SCAN."], "structure": {"origin_choice": 2, "cell": {"a": 8.132}, "sites": [["Fe", "8a", 0.125, 0.125, 0.125], ["Al", "16d", 0.5, 0.5, 0.5], ["O", "32e", 0.2652, 0.2652, 0.2652]], "relaxed_in": "r²SCAN", "starting_structure": "a calculated one from the Materials Project"}, "values": {"bulk_modulus_in_GPa": 210, "shear_modulus_in_GPa": 84, "Young's_modulus_in_GPa": 223}, "notes_on_the_results": {"notes": ["Elastic constants in GPa (atoms relaxed under strains of about 1%, averaged over magnetic domains): C₁₁ = 280, C₁₂ = 175, C₄₄ = 116.", "A polycrystal, by Hill's mean: bulk modulus 210 GPa, shear modulus 84.5 GPa, Young's modulus 223 GPa, Poisson's ratio 0.32."]}, "run_times": {"this_calculation": ["The learned potential PET-OMat, finite-difference Hessian to precondition DFT's relaxation, 5 runs (14 atoms): 7 to 8 s each on 4 vCPUs (Intel Xeon), summing to 39 s.", "VASP, r²SCAN relaxation in a fixed cell for the elastic constants, 2 runs (14 atoms, 400 k-points, spin-polarised, 4 steps): 13 to 23 min each on 32 vCPUs (AMD EPYC).", "VASP, r²SCAN relaxation in a fixed cell for the elastic constants, 3 runs (14 atoms, 400 k-points, spin-polarised): from 13 min (2 steps) to 29 min (4 steps) on 16 vCPUs, summing to 61 min.", "VASP, r²SCAN single point for the elastic constants (14 atoms, 400 k-points, spin-polarised): 3.4 min on 16 vCPUs (Intel Xeon).", "Together these used 36 vCPU-hours."]}}